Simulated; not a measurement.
{"formula": "MgGeSb2", "space_group": "I-42d", "property": "point defect", "of": {"defect": "Li on Mg's site"}, "method": {"name": "r²SCAN+rVV10 supercell at one k-point, searched from several starting structures in PBEsol, corrected for its size, and set against HSE06's band edges", "program": "VASP 6.6.1, with our DFT code for the band edges and the permittivity, and pydefect 0.10.1 for the correction", "known_error": "Twenty-four acceptors' levels were 0.26 eV from measured ones on average, and mostly too deep; formation energies were 0.5 eV off for Schottky and Frenkel pairs, nearly all in halides, and a like calculation of neutral oxygen vacancies was 0.8 eV off."}, "notes": ["Charges from +1 to −1 were calculated, in a supercell of 48 atoms whose images lie 11.8 Å apart. There, at one mean-value k-point, away from Γ, VASP relaxed eight defect structures with PBEsol, and then, with r²SCAN+rVV10, the best at each charge that the defect held. A relaxation stops, often at its first step in the second functional, once it is predicted to gain under 4 meV more in the first or 8 meV in the second, and that gain is counted. One that runs out of steps may have up to 50 meV left. The size correction (after Kumagai and Oba) uses a static permittivity of 14.1 to 14.9 by axis.", "Only the nearest neighbours are listed, so longer bonds may be left out.", "The remaining notes are on the crystal's structure and ground state.", "Without spin–orbit coupling, a narrow gap in r²SCAN+rVV10 of a compound of Sb, Te, Hg or Tl can be too wide as well as too narrow.", "With spin–orbit coupling a gap in r²SCAN+rVV10 is usually too narrow, so it needn't be nearer the real one than the gap without."], "caution": "Some of these results are doubtful; see the notes after them.", "values": {"host_band_gap_eV": 1.0, "stable_charges": [0, -1], "transition_levels": [{"charges": "0/-1", "above_valence_band_eV": 0.02, "below_conduction_band_eV": 0.98, "kind": "shallow acceptor"}], "formation_energy_with_fermi_level_at_valence_band_top_eV": {"0": 0.99, "-1": 1.01}, "formation_energy_with_fermi_level_in_mid_gap_eV": 0.51, "growth_for_these_energies": {"favours_the_defect": "most", "chemical_potentials_from_elements_at_0_K_eV": {"Li": -1.23, "Mg": -0.82}, "in_equilibrium_with": ["the phases into which the crystal would decompose, in its place", "elemental Sb", "solid Mg₃Sb₂ from the Materials Project", "solid LiMgSb from the Materials Project"]}}, "structure": {"cell": {"a": 6.41, "c": 12.089}, "sites": [["Mg", "4a", 0, 0, 0], ["Ge", "4b", 0, 0, 0.5], ["Sb", "8d", 0.2717, 0.25, 0.125]], "relaxed_in": "r²SCAN+rVV10", "starting_structure": "a calculated one from the Alexandria database"}, "ground_state": {"method": "r²SCAN+rVV10", "program": "our DFT code", "energy_above_hull_meV_per_atom": 94, "magnetic_order": "none"}, "notes_on_the_results": {"notes": ["Aligned by the mean electrostatic potential, HSE06's valence-band top lies 0.16 eV below r²SCAN+rVV10's, and its conduction-band bottom 0.10 eV above r²SCAN+rVV10's, whose gap is 0.73 eV with the supercell's settings. These values leave out spin–orbit coupling, which narrows the ground state's gap by 0.16 eV. Unless it is said below, a deep level stays put while those edges move, so its depth changes by that edge's shift.", "The level (0/−1) is shallow: no deeper state of its hole was found by a search that began in PBEsol, and a hydrogen-like model with a calculated band mass of 0.28 free-electron masses binds it by roughly 0.018 eV.", "At a charge of −1, it has 4 Sb at 2.67 Å, where Mg had 4 Sb at 2.81 Å.", "These energies put the crystal 94 meV per atom above its competing phases of other formulas, so it is taken as level with them, which narrows the chemical potentials' range or fixes them.", "No growth is in equilibrium with so unstable a crystal. Its own atoms' chemical potentials are on average 0.09 eV higher than those that are used, and one element's may be many times that, which would shift the formation energies, but not the levels."]}, "run_times": {"this_property": ["Our DFT code, r²SCAN single point, 2 runs (8 atoms): 8 s (36 k-points) and 11 s (147 k-points) on 4 vCPUs (AMD EPYC).", "Our DFT code, r²SCAN single point with band energies, 2 runs (8 atoms, 5×5×5 k-mesh): 9 s (bands at 7 k-points) and 21 s (bands at 61 k-points) on 4 vCPUs (AMD EPYC).", "Our DFT code, HSE06 single point with band energies (8 atoms, 75 k-points, bands at 3 k-points): 64 s on 16 vCPUs (AMD EPYC).", "Our DFT code, r²SCAN single point with band energies (8 atoms, 75 k-points, bands at 4 k-points): 7 s on 4 vCPUs (AMD EPYC).", "Our DFT code, r²SCAN DFPT Γ-point phonons, permittivity and Born charges with their ground state (8 atoms, 147 k-points, further k-points of its own for the field's response): 59 s on 16 vCPUs (AMD EPYC).", "pydefect, finite-size charge corrections, 7 runs: 2 to 3 s each on 4 vCPUs (AMD EPYC), summing to 17 s.", "Its runs, timed or not, include those on the perfect crystal, and any on an element, but not those behind its hull of competing phases."]}}